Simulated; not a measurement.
{"formula": "Mn13Si3", "space_group": "P4mm", "property": "electric field gradients and quadrupole couplings", "method": {"name": "r²SCAN", "program": "dft", "known_error": "In our tests on 74 crystals, none a known magnet or with a U, 83 quadrupole couplings lay typically 10% from the measured ones, but small ones can be far off, and in four salts with nearly degenerate d orbitals Fe's Mössbauer splittings were mostly 1.6 to 3 times too large."}, "notes": ["The gradients are for atoms at rest. Vzz is the tensor's principal value of largest size. A coupling is the size of eQVzz/h, for the isotope's tabulated quadrupole moment Q (Stone, IAEA, INDC(NDS)-0833, 2021). A site's number counts its element's sites in the structure's order.", "The gradients are those of the magnetic state, whose order, uneven filling of the orbitals or slight distortion can give a site a gradient or an asymmetry that the structure's symmetry forbids. Where it makes a site's atoms differ, the largest is given. An NQR line leaves out the hyperfine field of that order, which would split it.", "The remaining notes are on the crystal's structure and ground state.", "r²SCAN can give a metal moments that are too large, or that the real one lacks, and can choose the wrong order.", "r²SCAN's large moments on Mn made several metals' volumes over 5% too large in our tests."], "caution": "Some of these results are doubtful; see the notes after them.", "values": {"sites": {"Mn1": {"Vzz_1e21_V_per_m2": -2.36, "asymmetry": 0.0, "Vzz_axis": "along c", "isotope": "55Mn", "quadrupole_coupling_size_MHz": 18.9, "highest_NQR_line_MHz": 5.66}, "Mn2": {"Vzz_1e21_V_per_m2": -4.87, "asymmetry": 0.0, "Vzz_axis": "along c", "isotope": "55Mn", "quadrupole_coupling_size_MHz": 38.9, "highest_NQR_line_MHz": 11.7}, "Mn3": {"Vzz_1e21_V_per_m2": -3.44, "asymmetry": 0.0, "Vzz_axis": "along c", "isotope": "55Mn", "quadrupole_coupling_size_MHz": 27.4, "highest_NQR_line_MHz": 8.23}, "Mn4": {"Vzz_1e21_V_per_m2": 2.25, "asymmetry": 0.99, "isotope": "55Mn", "quadrupole_coupling_size_MHz": 17.9, "highest_NQR_line_MHz": 4.75}, "Mn5": {"Vzz_1e21_V_per_m2": 3.23, "asymmetry": 0.58, "Vzz_axis": "along c", "isotope": "55Mn", "quadrupole_coupling_size_MHz": 25.8, "highest_NQR_line_MHz": 7.31}, "Mn6": {"Vzz_1e21_V_per_m2": 3.39, "asymmetry": 0.65, "Vzz_axis": "at 42° to its shortest bond (to Mn)", "isotope": "55Mn", "quadrupole_coupling_size_MHz": 27.0, "highest_NQR_line_MHz": 7.57}, "Si1": {"Vzz_1e21_V_per_m2": -1.4, "asymmetry": 0.0}, "Si2": {"Vzz_1e21_V_per_m2": 0.11, "asymmetry": 0.24}}}, "structure": {"cell": {"a": 5.304, "c": 7.131}, "sites": [["Mn", "1a", 0, 0, 0], ["Mn", "1a", 0, 0, 0.4734], ["Mn", "1b", 0.5, 0.5, 0.5038], ["Mn", "2c", 0.5, 0, 0.9878], ["Mn", "4d", 0.2473, 0.2473, 0.7359], ["Mn", "4d", 0.2571, 0.2571, 0.2426], ["Si", "1b", 0.5, 0.5, 0.9826], ["Si", "2c", 0.5, 0, 0.4899]], "relaxed_in": "r²SCAN", "starting_structure": "a calculated one, made by putting other elements into a structure from the Materials Project or the Crystallography Open Database and relaxing it with the learned potential PET-OMat"}, "ground_state": {"method": "r²SCAN", "program": "dft", "energy_above_hull_meV_per_atom": 60, "magnetic_order": "antiferromagnetic", "kind_of_order_is_decided_in_this_method": false}, "notes_on_the_results": {"notes": ["By Löwdin's projections, Mn2's d orbitals hold 5.69 electrons, and dxy + dx²−y² − (dxz + dyz)/2 − dz² is −0.11, with z along the axis of Vzz; Mn3's d orbitals hold 5.75 electrons, and dxy + dx²−y² − (dxz + dyz)/2 − dz² is −0.08, with z along the axis of Vzz; Mn6's d orbitals hold 5.88 electrons, and dxy + dx²−y² − (dxz + dyz)/2 − dz² is +0.11, with z along the axis of Vzz. These counts move charge from anions to cations, so they compare only between sites with like neighbours, and to about 0.03 electron. A positive imbalance makes Vzz more positive, but uneven p orbitals, which aren't counted, often outweigh it.", "At Si1 and Si2, a coarser mesh of k-points may change the gradient by up to a quarter, or by 0.04 × 10²¹ V/m² where it is small.", "Where the asymmetry is near 1, Vzz's sign and axis say little.", "The remaining notes are on the crystal's structure and ground state.", "The crystal's relaxation began in space group Pm-3m with 16 atoms in the primitive cell, and didn't keep that symmetry.", "The magnetic order is undecided, since the lowest states are too close to rank with confidence."]}, "run_times": {"this_property": ["r²SCAN single point with electric field gradients, 2 runs (32 atoms, spin-polarised): 69 s (128 k-points) and 2.5 min (256 k-points) on 16 vCPUs (AMD EPYC).", "r²SCAN single point (32 atoms, 256 k-points, spin-polarised): 2.3 min on 16 vCPUs (AMD EPYC).", "Together these used 96 vCPU-minutes."]}}